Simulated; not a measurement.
{"formula": "Cd5Te4Se", "space_group": "P3m1", "property": "dielectric response", "method": {"name": "r²SCAN perturbation theory for the field, and r²SCAN+rVV10 finite displacements for the vibrations, at 0 K", "program": "dft", "known_error": "In our tests against measurements, in r²SCAN, electronic permittivities of main-group and closed-shell compounds were typically 4% too high (65 crystals), and static ones under 20 were 4% off (85, mostly measured at room temperature)."}, "notes": ["In our tests on crystals that have gaps under 1.5 eV and no Pb or Bi, the electronic permittivity was up to 40% off.", "The indices and the reflectance, at normal incidence, hold well below the gap and above the vibrations, and the polarisability is by Clausius and Mossotti's relation. A single permittivity is a mean over directions, and the single index and the reflectance follow from the mean electronic permittivity. The principal indices are listed lowest first, and the birefringence is their spread.", "Tensors have x along a and y in the plane of a and b, and a Born tensor is that of the atom at its site's listed position, with a row for each direction of the field. An element's sites are numbered in the structure's order.", "The listed frequencies are harmonic, at Γ and transverse, with each degenerate set given once. Stability away from Γ wasn't calculated.", "The static permittivity is for a cell that keeps its shape, so it leaves out any part from a piezoelectric strain.", "The values leave out spin–orbit coupling.", "The remaining notes are on the crystal's structure and ground state.", "Without spin–orbit coupling, a narrow gap in r²SCAN+rVV10 of a compound of Sb, Te, Hg or Tl can be too wide as well as too narrow.", "With spin–orbit coupling a gap in r²SCAN+rVV10 is usually too narrow, so it needn't be nearer the real one than the gap without."], "caution": "Some of these results are doubtful; see the notes after them.", "values": {"static_permittivity": 10.2, "electronic_permittivity": 7.2, "ionic_permittivity": 3.0, "refractive_index": 2.68, "principal_refractive_indices": [2.671, 2.671, 2.705], "birefringence": 0.034, "reflectance_below_the_gap": 0.209, "electronic_polarisability_Å3_per_formula_unit": 53.6, "static_permittivity_tensor": [[10.0, 0, 0], [0, 10.0, 0], [0, 0, 10.6]], "electronic_permittivity_tensor": [[7.13, 0, 0], [0, 7.13, 0], [0, 0, 7.32]], "born_charges_e": [{"site": "Cd1", "mean": 2.33, "tensor": [[2.3, 0, 0], [0, 2.3, 0], [0, 0, 2.39]]}, {"site": "Cd2", "mean": 2.34, "tensor": [[2.3, 0, 0], [0, 2.3, 0], [0, 0, 2.42]]}, {"site": "Cd3", "mean": 2.14, "tensor": [[2.09, 0, 0], [0, 2.09, 0], [0, 0, 2.23]]}, {"site": "Cd4", "mean": 2.13, "tensor": [[2.09, 0, 0], [0, 2.09, 0], [0, 0, 2.23]]}, {"site": "Cd5", "mean": 2.13, "tensor": [[2.09, 0, 0], [0, 2.09, 0], [0, 0, 2.21]]}, {"site": "Cd6", "mean": 2.2, "tensor": [[2.14, 0, 0], [0, 2.14, 0], [0, 0, 2.31]]}, {"site": "Cd7", "mean": 2.2, "tensor": [[2.14, 0, 0], [0, 2.14, 0], [0, 0, 2.32]]}, {"site": "Cd8", "mean": 2.13, "tensor": [[2.09, 0, 0], [0, 2.09, 0], [0, 0, 2.22]]}, {"site": "Cd9", "mean": 2.13, "tensor": [[2.09, 0, 0], [0, 2.09, 0], [0, 0, 2.22]]}, {"site": "Cd10", "mean": 2.12, "tensor": [[2.09, 0, 0], [0, 2.09, 0], [0, 0, 2.19]]}, {"site": "Te1", "mean": -2.12, "tensor": [[-2.05, 0, 0], [0, -2.05, 0], [0, 0, -2.27]]}, {"site": "Te2", "mean": -2.14, "tensor": [[-2.06, 0, 0], [0, -2.06, 0], [0, 0, -2.3]]}, {"site": "Te3", "mean": -2.14, "tensor": [[-2.09, 0, 0], [0, -2.09, 0], [0, 0, -2.23]]}, {"site": "Te4", "mean": -2.13, "tensor": [[-2.09, 0, 0], [0, -2.09, 0], [0, 0, -2.21]]}, {"site": "Te5", "mean": -2.11, "tensor": [[-2.07, 0, 0], [0, -2.07, 0], [0, 0, -2.17]]}, {"site": "Te6", "mean": -2.13, "tensor": [[-2.09, 0, 0], [0, -2.09, 0], [0, 0, -2.22]]}, {"site": "Te7", "mean": -2.14, "tensor": [[-2.09, 0, 0], [0, -2.09, 0], [0, 0, -2.23]]}, {"site": "Te8", "mean": -2.13, "tensor": [[-2.1, 0, 0], [0, -2.1, 0], [0, 0, -2.19]]}, {"site": "Se1", "mean": -2.41, "tensor": [[-2.39, 0, 0], [0, -2.39, 0], [0, 0, -2.45]]}, {"site": "Se2", "mean": -2.41, "tensor": [[-2.39, 0, 0], [0, -2.39, 0], [0, 0, -2.47]]}], "infrared_active_frequencies_cm-1": [12, 12, 20, 21, 24, 25, 25, 29, 29, 31, 32, 60, 62, 84, 88, 102, 104, 111, 142, 145, 145, 145, 145, 145, 145, 145, 145, 147, 147, 149, 152, 156, 158, 160, 165, 167, 187, 192], "permittivity_that_each_adds": [0.0, 0.0, 0.0, 0.0, 0.0, 0.0, 0.0, 0.0, 0.0, 0.01, 0.0, 0.0, 0.0, 0.0, 0.0, 0.01, 0.0, 0.0, 0.88, 0.05, 0.15, 0.0, 0.17, 0.19, 0.07, 0.01, 1.1, 0.03, 0.15, 0.03, 0.0, 0.01, 0.05, 0.0, 0.01, 0.0, 0.06, 0.0], "other_optical_frequencies_cm-1": [], "highest_polar_longitudinal_frequency_cm-1": 192}, "structure": {"cell": {"a": 4.546, "c": 37.244}, "sites": [["Cd", "1a", 0, 0, 0], ["Cd", "1a", 0, 0, 0.1928], ["Cd", "1a", 0, 0, 0.3853], ["Cd", "1a", 0, 0, 0.5902], ["Cd", "1a", 0, 0, 0.795], ["Cd", "1b", "1/3", "2/3", 0.0901], ["Cd", "1b", "1/3", "2/3", 0.2829], ["Cd", "1b", "1/3", "2/3", 0.4877], ["Cd", "1b", "1/3", "2/3", 0.6926], ["Cd", "1b", "1/3", "2/3", 0.8973], ["Te", "1a", 0, 0, 0.1167], ["Te", "1a", 0, 0, 0.3096], ["Te", "1a", 0, 0, 0.5144], ["Te", "1a", 0, 0, 0.7192], ["Te", "1a", 0, 0, 0.9239], ["Te", "1b", "1/3", "2/3", 0.412], ["Te", "1b", "1/3", "2/3", 0.6168], ["Te", "1b", "1/3", "2/3", 0.8216], ["Se", "1b", "1/3", "2/3", 0.019], ["Se", "1b", "1/3", "2/3", 0.2118]], "relaxed_in": "r²SCAN+rVV10", "starting_structure": "a calculated one from the Alexandria database"}, "ground_state": {"method": "r²SCAN+rVV10", "program": "dft", "energy_above_hull_meV_per_atom": 14, "magnetic_order": "none"}, "notes_on_the_results": {"notes": ["The least direct gap is only 0.77 eV in r²SCAN+rVV10, whose gaps are usually too narrow, so the electronic permittivity and the figures that grow with it may be too large. In our tests r²SCAN's ε∞ was 7% above measurement in GaAs, but 29% in Cu₂O, whose band edge has d states.", "Of the 3.00 that the ions add to the mean permittivity, 1.10 comes from the vibration at 145 cm⁻¹ (kinetic energy 53% Cd and 45% Te) and 0.88 from that at 142 cm⁻¹ (52% Te and 47% Cd). The polar vibrations' mean frequency, weighted by what each adds and taken over inverse squares, is 145 cm⁻¹. That leaves out those under 142 cm⁻¹, which together add only 0.03.", "The lowest optical vibration's kinetic energy is 50% Cd and 43% Te, and the highest one's 63% Se and 36% Cd.", "The lowest frequency is too near zero to tell whether the crystal would distort, since for such a vibration a real one under 20 cm⁻¹ can't be told from an imaginary one.", "The remaining notes are on the crystal's structure and ground state.", "The ground state's band edges weren't searched for again with spin–orbit coupling, so its gap with that may be too wide."]}, "run_times": {"this_property": ["r²SCAN+rVV10 finite-difference Γ-point phonons with their ground state (20 atoms, 64 k-points): 11 min on 16 vCPUs (AMD EPYC).", "r²SCAN DFPT permittivity and Born charges with their ground state (20 atoms, 64 k-points, 288-point k-mesh for the density and further k-points of its own for the field's response): 8.4 min on 16 vCPUs (AMD EPYC).", "Together these used 5.1 vCPU-hours."]}}